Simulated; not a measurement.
{"formula": "La4N2Te3", "space_group": "Pnma", "property": "band gap", "method": {"name": "HSE06, without phonons or spin–orbit coupling, but for the values that name the coupling", "program": "dft", "known_error": "In our tests on 150 semiconductors to which it gave 1 to 4 eV, HSE06 missed the measured gap by 0.3 eV on average, and was up to about 1 eV too narrow in ionic ones."}, "notes": ["HSE06's band edges were sought on its k-mesh, at points where the ground state's bands lie at or near their edges, and where its own levels pointed to a narrower gap. So a place that symmetry doesn't fix is usually taken from those bands, and is only rough.", "The change that spin–orbit coupling makes to the gap is from HSE06 made self-consistent with it.", "Coordinates of k are in the reciprocal axes of the conventional cell."], "caution": "The crystal's structure or ground state is in some doubt; see the notes after the results.", "values": {"band_gap_eV": 1.44, "gap_type": "indirect", "valence_top_at": "Γ", "conduction_bottom_at": "near k = (0.36, 0, 0)", "least_direct_gap_eV": 1.66, "least_direct_gap_at": "Γ", "band_gap_with_spin_orbit_eV": 1.4, "least_direct_gap_with_spin_orbit_eV": 1.62}, "structure": {"cell": {"a": 7.476, "b": 11.813, "c": 11.641}, "sites": [["La", "4c", 0.0885, 0.25, 0.1589], ["La", "4c", 0.2217, 0.25, 0.5297], ["La", "8d", 0.1479, 0.0508, 0.8906], ["N", "8d", 0.0553, 0.6218, 0.9664], ["Te", "4c", 0.4185, 0.25, 0.7701], ["Te", "8d", 0.0684, 0.5769, 0.6359]], "relaxed_in": "r²SCAN+rVV10", "starting_structure": "a calculated one from the Materials Project"}, "ground_state": {"method": "r²SCAN+rVV10", "program": "dft", "energy_above_hull_meV_per_atom": 0, "band_gap_eV": 1.09, "band_gap_with_spin_orbit_eV": 1.06, "magnetic_order": "none"}, "notes_on_the_results": {"notes": ["At their nearest, the two edges' k-points lie 0.30 Å⁻¹ apart.", "The remaining notes are on the crystal's structure and ground state.", "Learned potentials relaxed some other structures of this formula and put them higher, and DFT didn't calculate them, so one may still be lower."]}, "run_times": {"this_property": ["HSE06 single point with band energies, 2 runs (36 atoms, 4 k-points): 27 s (bands at 1 k-point) and 76 s (bands at 8 k-points) on 32 vCPUs (AMD EPYC).", "HSE06+SOC single point with band energies (36 atoms, 4 k-points, bands at 1 k-point): 10 min on 32 vCPUs (Intel Xeon).", "Together these used 6.4 vCPU-hours."]}}